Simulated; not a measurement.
{"formula": "Ti3MoGa", "space_group": "C2/m", "property": "orbital make-up of the electronic states", "method": {"name": "r²SCAN, with Löwdin's projections of the states", "program": "our DFT code", "known_error": "In our tests on 61 crystals, our DFT code and VASP agreed within 0.05 eV on a centre and 1 point on a share nine times in ten, but another choice of orbitals often changes a share by 10 to 60% of itself, and typically moves a centre by 0.1 eV, or by 0.3 for an early metal's d and 0.7 for a metal's p."}, "notes": ["Our DFT code projects the states on free atoms' orbitals, made orthogonal by Löwdin's method, and our own script averages over energy, so counts and shares are approximate.", "A shell's centre is the mean energy of the middle 80% of its filled states, over all its element's atoms, and its marks are the means around their 10% and 90% points. Its count includes its share of the bonds, so a formally empty shell has one too.", "Energies are from the Fermi level, and states are counted down to −17 eV. A shell may have gaps between its marks, so its centre is a mean and needn't be a level. Weight in a distant band can pull a mark far out, and the centre too.", "Densities of states are of both spins, and are converged to about 5%, except beside narrow peaks and in dips. Those at the Fermi level are averaged over about 0.1 eV, so beside a steep edge they take in its tail.", "The rest of the states lies in shells that aren't named, such as most elements' outer s, or in no orbital, as between the atoms. Most metals' empty p shells aren't projected on, so their neighbours' counts and shares take in part of that weight.", "The remaining notes are on the crystal's structure and ground state.", "r²SCAN can give a metal moments that are too large, or that the real one lacks, and can choose the wrong order."], "values": {"filled_shells": {"Ti 3d": {"electrons_per_atom": 2.9, "centre_eV": -1.39, "lower_mark_eV": -3.2, "upper_mark_eV": -0.3}, "Mo 4d": {"electrons_per_atom": 5.6, "centre_eV": -1.77, "lower_mark_eV": -3.3, "upper_mark_eV": -0.7}, "Ga 4s": {"electrons_per_atom": 1.2, "centre_eV": -6.87, "lower_mark_eV": -8.2, "upper_mark_eV": -3.3}, "Ga 4p": {"electrons_per_atom": 2.6, "centre_eV": -2.59, "lower_mark_eV": -4.9, "upper_mark_eV": -0.7}}, "states_at_the_fermi_level_per_eV_per_atom": 0.73, "mean_states_per_eV_per_atom_in_ranges_from_the_fermi_level": {"−1.5 to 0 eV": 1.21, "−0.3 to 0 eV": 0.87, "0 to 0.3 eV": 0.69, "0 to 1.5 eV": 0.78}, "shares_at_the_fermi_level_percent": {"Ti 3d": 73, "Mo 4d": 10, "Ga 4p": 7, "Ga 4s": 1, "the rest": 9}, "states_at_the_fermi_level_per_eV_per_atom_of_its_element": {"Ti 3d": 0.89, "Mo 4d": 0.38, "Ga 4s": 0.025, "Ga 4p": 0.24}}, "structure": {"cell": {"a": 13.579, "b": 4.303, "c": 5.519, "beta": 93.84}, "sites": [["Ti", "4i", 0.0013, 0, 0.2484], ["Ti", "4i", 0.205, 0, 0.6748], ["Ti", "4i", 0.3884, 0, 0.0262], ["Mo", "4i", 0.1942, 0, 0.1666], ["Ga", "4i", 0.3947, 0, 0.5215]], "relaxed_in": "r²SCAN", "starting_structure": "a calculated one from the Alexandria database"}, "ground_state": {"method": "r²SCAN", "program": "our DFT code", "energy_above_hull_meV_per_atom": 74, "magnetic_order": "antiferromagnetic"}, "notes_on_the_results": {"notes": ["Within 1.5 eV of the Fermi level the density of states, per eV and atom and averaged over about 0.1 eV, is highest (1.60) at −1.15 eV. It stays above half of that from −1.78 to −0.08 eV, which reaches beyond those 1.5 eV. Within 1.5 eV of the Fermi level it is lowest (0.68) at +0.15 eV."]}, "run_times": {"this_property": ["Our DFT code, r²SCAN single point with density of states (20 atoms, 6×6×6 k-mesh, 10×10×10 k-mesh for the density of states, spin-polarised): 8.3 min on 16 vCPUs (Intel Xeon)."]}}